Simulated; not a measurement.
{"formula": "Sr3GaN3", "space_group": "Pnma", "property": "effective masses", "method": {"name": "r²SCAN without spin–orbit coupling or phonons, as the bare bands' conductivity masses, averaged over each edge's carriers at 300 K", "program": "The DFT code and BoltzTraP2 26.3.1", "known_error": "In our tests against HSE06 with spin–orbit coupling, r²SCAN's mean masses were 8% off for the electrons of 12 semiconductors and 13% off for the holes of nine, which were mostly too light."}, "notes": ["A carrier's mass is the harmonic mean over directions.", "The distance to the next band is the least at one k-point, among the states within 0.1 eV of the edge.", "Coordinates of k are in the reciprocal axes of the conventional cell.", "The remaining notes are on the crystal's structure and ground state.", "The gap in r²SCAN is typically 20 to 30% too narrow, by our tests."], "structure": {"cell": {"a": 11.325, "b": 3.621, "c": 11.705}, "sites": [["Sr", "4c", 0.0866, 0.25, 0.097], ["Sr", "4c", 0.2774, 0.25, 0.3057], ["Sr", "4c", 0.3719, 0.25, 0.0128], ["Ga", "4c", 0.0409, 0.25, 0.7106], ["N", "4c", 0.0412, 0.25, 0.3444], ["N", "4c", 0.0714, 0.25, 0.8755], ["N", "4c", 0.2068, 0.25, 0.639]], "relaxed_in": "r²SCAN", "starting_structure": "a calculated one from the Alexandria database"}, "values": {"electron_mass_mₑ": 0.28, "electron_masses_by_direction_mₑ": {"along b": 0.18, "along c": 0.36, "along a": 0.42}, "electron_density_of_states_mass_mₑ": 0.28, "effective_density_of_conduction_states_at_300_K_per_cm3": 3.8e+18, "conduction_bottom_at": "Γ", "distance_to_the_next_conduction_band_eV": 0.22, "hole_mass_mₑ": 1.8, "hole_masses_by_direction_mₑ": {"along b": 0.71, "along c": 7.2, "along a": 7.8}, "hole_density_of_states_mass_mₑ": 5.1, "effective_density_of_valence_states_at_300_K_per_cm3": 2.9e+20, "valence_top_at": "near k = (0.39, 0, 0)", "distance_to_the_next_valence_band_eV": 0.0}, "ground_state": {"method": "r²SCAN", "program": "dft", "energy_above_hull_meV_per_atom": 84, "magnetic_order": "none"}, "notes_on_the_results": {"notes": ["The remaining notes are on the crystal's structure and ground state.", "The crystal lies 84 meV per atom above another structure of this formula, a measured one (COD 4313275) in space group P6_3/m."]}, "run_times": {"this_property": ["r²SCAN single point with band energies, 6 runs (28 atoms, 24 k-points): from 8 s (bands at 28 k-points) to 98 s (bands at 320 k-points) on 16 vCPUs, summing to 5.8 min.", "r²SCAN single point with band energies (28 atoms, 24 k-points, bands at 1 k-point): 27 s on 4 vCPUs (Intel Xeon).", "BoltzTraP2, band interpolation and Boltzmann transport (28 atoms, 12 bands, 460 irreducible k-points): 10 s on 4 vCPUs (AMD EPYC).", "Together these used 95 vCPU-minutes."]}}